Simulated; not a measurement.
{"formula": "BaLaMnTe4", "space_group": "P2_1/m", "property": "Bader charges", "method": {"name": "r²SCAN+rVV10, with Bader's analysis of the density", "program": "our DFT code", "known_error": "In our tests on over 100 crystals, our DFT code's and VASP's mean charges of an element differed by 0.01 e in the median, and by about 0.3 e at most, in perchlorates, where our DFT code's match a calculation with all the electrons."}, "notes": ["Sites are numbered by element in the order of the structure's list, and are given only where an element's atoms differ by 0.05 e or more.", "A Bader charge is not an oxidation state: in a salt it's usually smaller, and in an alloy it also counts how the atoms share the space.", "Our own script averages the atoms' charges, and gives any maximum of the density on a bond between two like atoms of a non-metal or metalloid to those atoms.", "The values leave out spin–orbit coupling.", "The remaining notes are on the crystal's structure and ground state.", "The ground state leaves out spin–orbit coupling, which may narrow or close its gap.", "Without a U, the gap in r²SCAN+rVV10 of a compound with moments on an open d shell can be several times too narrow.", "r²SCAN+rVV10 can choose the wrong magnetic order, or give one to a crystal that really has none."], "caution": "The crystal's structure or ground state is in some doubt; see the notes after the results.", "structure": {"cell": {"a": 7.85, "b": 6.594, "c": 9.622, "beta": 107.51}, "sites": [["Ba", "2e", 0.2447, 0.25, 0.4378], ["La", "2e", 0.2385, 0.25, 0.9376], ["Mn", "2e", 0.7565, 0.25, 0.8172], ["Te", "2e", 0.9265, 0.25, 0.0993], ["Te", "2e", 0.9298, 0.25, 0.6217], ["Te", "4f", 0.4819, 0.5091, 0.7669]], "relaxed_in": "r²SCAN+rVV10", "starting_structure": "a calculated one from the Alexandria database"}, "values": {"mean_charges_e": {"Ba": 1.42, "La": 1.74, "Mn": 0.85, "Te": -1.0}, "charges_of_unlike_sites_e": {"Te1": -1.11, "Te2": -1.15, "Te3": -0.87}, "mean_basin_volumes_Å3": {"Ba": 28.5, "La": 23.6, "Mn": 15.2, "Te": 42.6}}, "ground_state": {"method": "r²SCAN+rVV10", "program": "our DFT code", "energy_above_hull_meV_per_atom": 39, "magnetic_order": "antiferromagnetic"}, "notes_on_the_results": {"notes": ["The remaining notes are on the crystal's structure and ground state.", "In its magnetic order, a distortion shifts atoms by up to 0.02 Å, which is averaged out in the structure that is given."]}, "run_times": {"this_property": ["Our DFT code, r²SCAN+rVV10 single point with Bader charges (28 atoms, 45 k-points, spin-polarised): 1.9 min on 16 vCPUs (AMD EPYC)."]}}